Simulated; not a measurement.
{"formula": "Y3As2", "space_group": "P-3m1", "property": "one free layer's structure and bands, and the energy to peel it off the crystal", "method": {"name": "r²SCAN+rVV10", "program": "dft", "known_error": "Layers with moments or a Hubbard U are all but untested against measurement, and in our tests of r²SCAN+rVV10 on others its exfoliation energies lay within the wide scatter of measurements for three crystals and 35% under the one measurement for a fourth, and of gapless layers only graphene has been compared, whose work function it put 0.3 eV too low."}, "notes": ["The layer's values leave out spin–orbit coupling.", "r²SCAN can give a metal moments that the real one lacks, so the layer's may be false, and so may the bands that it has with them.", "The layer was relaxed with about 14 Å of vacuum between its images, keeping its symmetry, and wasn't tested for distortions or unstable vibrations. Its cell is converged to about 0.3% by its stress, with any steps made between relaxations in fixed cells.", "The space group and the ground state are the bulk crystal's, as are the sizes of the errors in the later notes, though their warnings about the method hold for the layer too."], "caution": "Some of these results are doubtful; see the notes after them.", "structure": {"free_layer": {"layer_group_in_its_standard_setting": "p-3m1", "cell": {"a": 4.043, "b": 4.043, "gamma": 120.0}, "columns": ["element", "x", "y", "height_Å", "moment_within_its_sphere_μB"], "atoms": [["Y", 0.3333, 0.6667, -3.222, 0.19], ["Y", 0.0, 0.0, 0.0, 0.04], ["Y", 0.6667, 0.3333, 3.222, 0.19], ["As", 0.6667, 0.3333, -1.705, 0.01], ["As", 0.3333, 0.6667, 1.705, 0.01]], "relaxed_in": "r²SCAN+rVV10"}, "bulk_crystal": {"cell": {"a": 4.058, "c": 9.573}, "sites": [["Y", "1a", 0, 0, 0], ["Y", "2d", "1/3", "2/3", 0.3395], ["As", "2d", "1/3", "2/3", 0.8232]], "relaxed_in": "r²SCAN+rVV10", "starting_structure": "a calculated one from the Alexandria database"}}, "values": {"exfoliation_energy_meV_per_Å2": 113.1, "exfoliation_energy_meV_per_atom": 323, "layer_band_gap_eV": 0.0, "layer_states_at_fermi_level_per_eV_per_atom": 0.4, "layer_work_function_eV": 3.4, "layer_magnetic_order": "ferromagnetic", "layer_net_moment_μB_per_formula_unit": 2.08, "layer_thickness_between_outermost_nuclei_Å": 6.44, "layer_strain_when_freed_percent": -0.4, "layer_spacing_in_the_crystal_Å": 9.57, "shortest_contact_between_layers_Å": 3.86}, "ground_state": {"method": "r²SCAN+rVV10", "program": "dft", "energy_above_hull_meV_per_atom": 72, "magnetic_order": "none"}, "notes_on_the_results": {"notes": ["Unlike the crystal, the free layer has moments, from a start with parallel spins, which alone was tried.", "The shortest contact between the crystal's layers is Y–Y, which may be partly a chemical bond, unlike those in the van der Waals crystals of our tests.", "The remaining notes are on the crystal's structure and ground state.", "Another structure of this formula, one built by analogy in space group Pnma, lies 20 meV per atom below the crystal."]}, "run_times": {"this_property": ["r²SCAN+rVV10 single point, 8 runs (5 atoms): from 9 s (196 k-points, cell with vacuum) to 38 s (1,372 k-points) on 4 vCPUs (Intel Xeon), summing to 2.8 min.", "r²SCAN+rVV10 single point (5 atoms, 1,372 k-points): 16 s on 16 vCPUs (Intel Xeon).", "r²SCAN+rVV10 relaxation in a fixed cell, 3 runs (5 atoms, 196 k-points, spin-polarised, cell with vacuum, 4 steps): 10 to 13 s each on 16 vCPUs (Intel Xeon), summing to 34 s.", "r²SCAN+rVV10 single point with band energies (5 atoms, 196 k-points, bands at 115 k-points, spin-polarised, cell with vacuum): 12 s on 16 vCPUs (Intel Xeon).", "Together these used 28 vCPU-minutes."]}}